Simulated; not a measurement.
{"formula": "BaMg10Zn2", "space_group": "Fmmm", "property": "optical response and colour of a metal", "method": {"name": "r²SCAN", "program": "dft", "known_error": "In our tests on 21 metals, its reflectance near 633 nm missed the measured one by 4 percentage points in the median, but by 19 to 28 in copper, TiN and AuAl₂, and in an earlier test by 38 in VN."}, "notes": ["The spectrum is that of independent particles, without local fields or spin–orbit coupling. The free electrons' damping isn't calculated, but taken as 0.1 eV. The transitions between bands are smeared by 0.1 eV, and their lifetimes, which would smooth peaks and dips, are left out.", "A reflectance is a flat surface's at normal incidence, and the colour is that of its mirror reflection in daylight. They and ε are means over polarisations. The film is free-standing and has that mean ε, and the sunlight is AM1.5G. The sphere is far smaller than the wavelength, and a value for a range is a mean over photon energy.", "The lowest plasmon is taken as the first energy at which ε₁ rises through zero with an ε₂ under 2, or under 5 if that zero is sharp. The strongest peak of energy loss can lie far higher. Over 8 eV ε₁ often grazes zero, so the plasmon can be many eV wide, and another zero could have counted. Its energy hasn't been tested against measurement."], "values": {"unscreened_plasma_energy_of_free_electrons_eV": 4.17, "least_unscreened_plasma_energy_over_polarisations_eV": 3.42, "polarisation_of_plasmon_and_onset": "along a", "lowest_plasmon_eV": 10.36, "interband_onset_eV": null, "reflectance_percent": {"450 nm": 79, "550 nm": 80, "633 nm": 80, "650 nm": 80}, "permittivity_at_633_nm": {"ε1": -24, "ε2": 18}, "interband_ε2": {"0.5 eV": 127, "0.75 eV": 84, "1 eV": 54, "1.25 eV": 48, "1.5 eV": 37, "2 eV": 17, "3 eV": 5.5, "5 eV": 1.3}, "plasmonic_quality_−ε1/ε2_at_633_nm": 1.4, "colour_CIELAB": {"L*": 92, "a*": 0, "b*": 1, "C*": 1}, "sunlight_absorbed_by_an_opaque_piece_percent": 20, "daylight_through_a_10_nm_film_percent": 22, "width_of_hyperbolic_range_eV": 0.0, "absorption_of_a_small_sphere_in_water_um2_per_um3": {"400 to 700 nm": 10, "700 to 1350 nm": 2.4}, "mean_interband_ε2_from_800_to_2500_nm": 65}, "structure": {"cell": {"a": 5.759, "b": 14.459, "c": 14.631}, "sites": [["Ba", "4a", 0, 0, 0], ["Mg", "8e", 0.25, 0.25, 0], ["Mg", "16m", 0, 0.1061, 0.3826], ["Mg", "16m", 0, 0.1716, 0.1818], ["Zn", "8d", 0.25, 0, 0.25]], "relaxed_in": "r²SCAN", "starting_structure": "a calculated one from the Alexandria database"}, "ground_state": {"method": "r²SCAN", "program": "dft", "energy_above_hull_meV_per_atom": 33, "magnetic_order": "none"}, "notes_on_the_results": {"notes": ["The free electrons' plasma energy is 4.17 eV (5.1 along a, 3.8 along b and 3.4 along c). The plasmon is given for light polarised along a, where the crystal conducts best. With the transitions between bands, the lowest plasmon lies at 10.36 eV, where that polarisation's ε₁ rises through zero and ε₂, with the free electrons' part, is 0.18.", "For light polarised along a, the ε₂ of the transitions between bands is already over 1 at 0.3 eV, the lowest energy that is looked at, so no onset is given. A clear window, in which it stays under 1 just above the plasmon, is looked for only where the plasmon lies under 5 eV.", "At 633 nm, depending on the polarisation, it reflects 82% along a, 81% along b and 78% along c, a contrast of 3 points by the unrounded values.", "The absorption of a small sphere of it in water has no strong, clear peak between 0.5 and 5 eV, but rises to 367 μm² per μm³ by 5 eV. The sphere's plasmon needs ε₁ near −3.5 and a small ε₂."]}, "run_times": {"this_property": ["r²SCAN single point with independent-particle optics (13 atoms, 180 k-points, 90-point k-mesh for the optics, 160 bands, k·p interpolation between the k-points): 99 s on 4 vCPUs (AMD EPYC)."]}}